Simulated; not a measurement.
{"formula": "K2Mg2TeO6", "space_group": "C2/m", "property": "band gap under pressure", "method": {"name": "r²SCAN, from cells of slightly less and more volume with the shape and atoms relaxed, at 0 K", "program": "dft", "known_error": "In our tests of r²SCAN on nine mostly stiff crystals without moments, the gap's dE/d ln V was on average 1.0 eV from the measured one and its dE/dP 7 meV per GPa, though a soft crystal's error per GPa can be many times that."}, "notes": ["The slopes leave out spin–orbit coupling, which can change them.", "The remaining notes are on the crystal's structure and ground state.", "The gap in r²SCAN is typically 20 to 30% too narrow, by our tests."], "structure": {"cell": {"a": 5.357, "b": 9.147, "c": 6.515, "beta": 107.88}, "sites": [["K", "4g", 0, 0.1745, 0], ["Mg", "4h", 0, 0.335, 0.5], ["Te", "2c", 0, 0, 0.5], ["O", "4i", 0.2445, 0, 0.3328], ["O", "8j", 0.2142, 0.1556, 0.6698]], "relaxed_in": "r²SCAN", "starting_structure": "a calculated one, made by putting other elements into a structure from the Materials Project or the Crystallography Open Database and relaxing it with the learned potential PET-OMat"}, "values": {"gap_slope_with_pressure_meV_per_GPa": 71.8, "gap_slope_with_log_volume_eV": -5.72, "least_direct_gap_slope_with_log_volume_eV": -5.81, "hydrostatic_bulk_modulus_GPa": 79.6}, "ground_state": {"method": "r²SCAN", "program": "dft", "energy_above_hull_meV_per_atom": 0, "band_gap_eV": 3.86, "band_gap_with_spin_orbit_eV": 3.86, "magnetic_order": "none"}, "notes_on_the_results": {"notes": ["With 2% less and more volume (steps of 0.02 in ln V), and the shape and atoms relaxed, the pressure changes by +1.67 and −1.52 GPa, which is a bulk modulus of 79.6 GPa. Each 1% of volume changes a by 0.32%, b by 0.23% and c by 0.42%, and the angles too.", "The r²SCAN gap changes by +116 meV when squeezed and by −113 meV when stretched, so dE/d ln V is −5.72 eV and dE/dP is 71.8 meV per GPa.", "The least direct gap changes by +117 meV when squeezed and by −115 meV when stretched, so its dE/d ln V is −5.81 eV and its dE/dP is 72.9 meV per GPa."]}, "run_times": {"this_property": ["r²SCAN relaxation in a fixed cell, 7 runs (11 atoms, 240 k-points): from 12 s (3 steps) to 39 s (4 steps) on 16 vCPUs (Intel Xeon), summing to 2.7 min.", "r²SCAN single point with band energies, 3 runs (11 atoms, 63 k-points, bands at 76 k-points): 17 to 18 s each on 4 vCPUs (Intel Xeon), summing to 53 s.", "Together these used 47 vCPU-minutes."]}}